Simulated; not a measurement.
{"formula": "YSiO2N", "space_group": "C2/c", "property": "point defect", "of": {"defect": "F on O's site", "site": ["O", "8f", 0.1383, 0.1535, 0.1982]}, "method": {"name": "r²SCAN supercell at one k-point, searched from several starting structures in PBEsol, corrected for its size, and set against HSE06's band edges", "program": "VASP 6.6.1, with our DFT code for the band edges and the permittivity, and pydefect 0.10.1 for the correction"}, "notes": ["A charge more negative than −1 would be unusual for this defect, and isn't counted. Its last electrons may be trapped on the host's atoms beside it. Whether a charge more negative than −1 is stable isn't known, since that turns on an energy that this method can't give.", "The remaining notes are on the crystal's structure and ground state.", "The gap in r²SCAN is typically 20 to 30% too narrow, by our tests."], "caution": "Some of these results are doubtful; see the notes after them.", "structure": {"cell": {"a": 7.03, "b": 12.197, "c": 18.19, "beta": 90.86}, "sites": [["Y", "4a", 0, 0, 0], ["Y", "4e", 0, 0.0084, 0.25], ["Y", "4e", 0, 0.3186, 0.25], ["Y", "4e", 0, 0.6551, 0.25], ["Y", "8f", 0.0196, 0.3344, 0.5006], ["Si", "8f", 0.0798, 0.1722, 0.6288], ["Si", "8f", 0.205, 0.2106, 0.1211], ["Si", "8f", 0.2161, 0.4562, 0.125], ["O", "8f", 0.1383, 0.1535, 0.1982], ["O", "8f", 0.1435, 0.1555, 0.042], ["O", "8f", 0.1641, 0.4841, 0.7028], ["O", "8f", 0.1663, 0.483, 0.5465], ["O", "8f", 0.1942, 0.1769, 0.708], ["O", "8f", 0.1966, 0.175, 0.5516], ["N", "8f", 0.0421, 0.0524, 0.8732], ["N", "8f", 0.0538, 0.2888, 0.8746], ["N", "8f", 0.0966, 0.3355, 0.123]], "relaxed_in": "r²SCAN", "starting_structure": "a measured one from the Crystallography Open Database"}, "values": {"host_band_gap_eV": 5.77, "stable_charges": [1, -1], "further_charges_may_be_stable": true, "transition_levels": [{"charges": "+1/-1", "above_valence_band_eV": 4.17, "below_conduction_band_eV": 1.6}], "formation_energy_with_fermi_level_at_valence_band_top_eV": {"+1": -2.5, "0": 2.34, "-1": 5.83}, "formation_energy_with_fermi_level_in_mid_gap_eV": 0.38, "growth_for_these_energies": {"favours_the_defect": "most", "chemical_potentials_from_elements_at_0_K_eV": {"F": -5.41, "O": -4.94}, "in_equilibrium_with": ["elemental Si", "solid Si₃N₄ from the Materials Project", "solid YOF from the Materials Project"]}}, "ground_state": {"method": "r²SCAN", "program": "our DFT code", "energy_above_hull_meV_per_atom": 0, "magnetic_order": "none"}, "notes_on_the_results": {"notes": ["By its imaginary polar vibration the perfect crystal would distort at 0 K, and these numbers are for the undistorted form.", "Charges from +1 to −3 were calculated, in a supercell of 180 atoms whose images lie 12.2 Å apart. There, at one mean-value k-point, away from Γ, VASP relaxed 20 defect structures with PBEsol, and then, with r²SCAN, the best at each charge that the defect held. A relaxation stops, often at its first step in the second functional, once it is predicted to gain under 4 meV more in the first or 8 meV in the second, and that gain is counted. One that runs out of steps may have up to 50 meV left. The size correction (after Kumagai and Oba) uses a static permittivity taken as 11 to 32 by axis. In our DFT code's perturbation theory with r²SCAN a polar vibration is imaginary, at 31i cm⁻¹, so the crystal has no static permittivity of its own, and that vibration is taken as real and very soft. Of three sites it is on the one that is lowest at a charge of +1, by 0.07 and 0.25 eV in PBEsol. Its other charges were started only there, and on another site its levels may differ. Of the six sites that O has, only three were calculated.", "Aligned by the mean electrostatic potential, HSE06's valence-band top lies 0.67 eV below r²SCAN's, and its conduction-band bottom 0.31 eV above r²SCAN's, whose gap is 4.80 eV with the supercell's settings. Unless it is said below, a deep level stays put while those edges move, so its depth changes by that edge's shift.", "The level (+1/−1) takes more than one electron at once (negative U), and there the charge 0 lies 0.67 eV higher.", "At a charge of +1, it has 1 Si at 1.67 Å and 1 Y at 2.31 Å, where O had 1 Si at 1.64 Å and 2 Y at 2.24 to 2.43 Å (of which 1 Y is now 2.95 Å away), and lies 0.3 Å off the site. At a charge of −1, it has 3 Y at 2.30 to 2.44 Å and 3 O at 2.50 to 2.60 Å, where O had 1 Si at 1.64 Å, 2 Y at 2.24 to 2.43 Å and 1 O at 2.73 Å (of which 1 Si is now 2.91 Å away), and lies 1.6 Å off the site. At a charge of −2, with one unpaired electron and 66% of the atoms' spin on two Y, it has 3 Y at 2.29 to 2.38 Å and 3 O at 2.49 to 2.55 Å, where O had 1 Si at 1.64 Å, 2 Y at 2.24 to 2.43 Å and 1 O at 2.73 Å (of which 1 Si is now 3.11 Å away), and lies 1.8 Å off the site. At a charge of −3, it has 3 Y at 2.31 to 2.55 Å, 3 O at 2.45 to 2.67 Å and 1 Si at 2.79 Å, where O had 1 Si at 1.64 Å and 2 Y at 2.24 to 2.43 Å, and lies 2.1 Å off the site.", "The following capture's numbers are only for information, and aren't settled, since the energy of one of its two charges isn't. At a charge of −2 the defect can capture a hole from the valence-band top, which frees 5.14 eV. The atoms then move, by 5.0 amu^½ Å in mass-weighted distance, and give 0.99 eV to phonons, so the emission peaks at 4.16 eV. Of that relaxation, 0.36 eV is the correction for the cell's size, mostly for the ions' polarisation beyond it. The motion and its forces are only those within the cell. By the forces that set off that motion, the phonons' mean energy is 65 meV, and so the Huang–Rhys factor is 15. That makes the band 0.59 eV wide at half its height in the cold, and 0.65 eV at 300 K. The two states' parabolas cross 4.4 eV up, which is the classical barrier to capture without light. Any error in HSE06's gap passes into these energies.", "These numbers aren't settled, and are only for information. With the Fermi level at the valence-band top, the formation energy came out at 10.98 eV at a charge of −2 and 16.26 eV at −3. Counted from the valence-band top, the runs put the level (−1/−2) at 5.14 eV and the level (−2/−3) at 5.29 eV.", "F₂, N₂ and O₂ are taken as no richer than at 1000 K and 1 bar, and all else is at 0 K. With the Fermi level less than 2.50 eV above the valence-band top its energy is below zero, so it would form until it had pushed the Fermi level back.", "At a charge of −3 it has moved so far that it is really an interstitial beside a vacancy. Only the nearest neighbours are listed, so longer bonds may be left out. HSE06 often makes so wide a gap too narrow, by a few tenths of an eV or, in the widest, by over 2 eV, so levels may lie further from one edge or both than is given, and one just inside the true gap may be missed. The edges' error also passes into the formation energies of charged states, and of those with a shallow or localised carrier."], "on_the_method": {"known_error": "Twenty donors' levels were 0.15 eV from measured ones on average, but the seven deeper than 0.1 eV were 0.4 off and the worst 1.4; formation energies were 0.5 eV off for Schottky and Frenkel pairs, nearly all in halides, and a like calculation of neutral oxygen vacancies was 0.8 eV off."}}, "run_times": {"this_property": ["Our DFT code, r²SCAN single point (60 atoms, 12 k-points): 6 s on 16 vCPUs (AMD EPYC).", "Our DFT code, HSE06 single point with band energies (60 atoms, 9 k-points, bands at 4 k-points): 9.0 min on 16 vCPUs (AMD EPYC).", "Our DFT code, r²SCAN single point with band energies (60 atoms, 30 k-points, bands at 4 k-points): 13 s on 16 vCPUs (AMD EPYC).", "Our DFT code, r²SCAN DFPT Γ-point phonons, permittivity and Born charges with their ground state (60 atoms, 12 k-points, further k-points of its own for the field's response): 3.6 min on 16 vCPUs (AMD EPYC).", "pydefect, finite-size charge corrections, 23 runs: 2 to 5 s each on 4 vCPUs, summing to 67 s.", "Its runs, timed or not, include those on the perfect crystal, and any on an element, but not those behind its hull of competing phases."]}}